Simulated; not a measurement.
{"formula": "AlGeP", "space_group": "P3m1", "property": "point defect", "of": {"defect": "Si on P's site", "site": ["P", "1c", "2/3", "1/3", 0.4067]}, "method": {"name": "r²SCAN supercell at one k-point, searched from several starting structures in PBEsol, corrected for its size, and set against HSE06's band edges", "program": "VASP 6.6.1, with our DFT code for the band edges and the permittivity, and pydefect 0.10.1 for the correction", "known_error": "Twenty-four acceptors' levels were 0.26 eV from measured ones on average, and mostly too deep; formation energies were 0.5 eV off for Schottky and Frenkel pairs, nearly all in halides, and a like calculation of neutral oxygen vacancies was 0.8 eV off."}, "notes": ["Charges from +1 to −1 were calculated, in a supercell of 54 atoms whose images lie 11.8 Å apart. There, at one mean-value k-point, away from Γ, VASP relaxed nine defect structures with PBEsol, and then, with r²SCAN, the best at each charge that the defect held. A relaxation stops, often at its first step in the second functional, once it is predicted to gain under 4 meV more in the first or 8 meV in the second, and that gain is counted. One that runs out of steps may have up to 50 meV left. The size correction (after Kumagai and Oba) uses a static permittivity of 11.3 to 11.4 by axis. Of two sites it is on the one that is lowest at a charge of −1, by 0.38 eV in PBEsol. Its other charges were started only there, and on another site its levels may differ.", "Only the nearest neighbours are listed, so longer bonds may be left out."], "caution": "Some of these results are doubtful; see the notes after them.", "values": {"host_band_gap_eV": 1.29, "stable_charges": [0, -1], "transition_levels": [{"charges": "0/-1", "above_valence_band_eV": 0.04, "below_conduction_band_eV": 1.25, "kind": "shallow acceptor"}], "formation_energy_with_fermi_level_at_valence_band_top_eV": {"0": 0.87, "-1": 0.91}, "formation_energy_with_fermi_level_in_mid_gap_eV": 0.26, "growth_for_these_energies": {"favours_the_defect": "most", "chemical_potentials_from_elements_at_0_K_eV": {"Si": 0.0, "P": -1.49}, "in_equilibrium_with": ["the phases into which the crystal would decompose, in its place", "elemental Al", "elemental Si", "solid AlP from the Materials Project"]}}, "structure": {"cell": {"a": 3.92, "c": 9.641}, "sites": [["Al", "1a", 0, 0, 0], ["Al", "1b", "1/3", "2/3", 0.3268], ["Ge", "1a", 0, 0, 0.7411], ["Ge", "1c", "2/3", "1/3", 0.6521], ["P", "1b", "1/3", "2/3", 0.0816], ["P", "1c", "2/3", "1/3", 0.4067]], "relaxed_in": "r²SCAN", "starting_structure": "a calculated one from the Alexandria database"}, "ground_state": {"method": "r²SCAN", "program": "our DFT code", "energy_above_hull_meV_per_atom": 63, "magnetic_order": "none"}, "notes_on_the_results": {"notes": ["Aligned by the mean electrostatic potential, HSE06's valence-band top lies 0.21 eV below r²SCAN's, and its conduction-band bottom 0.08 eV above r²SCAN's, whose gap is 1.00 eV with the supercell's settings. Unless it is said below, a deep level stays put while those edges move, so its depth changes by that edge's shift.", "The level (0/−1) is shallow: no deeper state of its hole was found by a search that began in PBEsol, and a hydrogen-like model with a calculated band mass of 0.37 free-electron masses binds it by roughly 0.039 eV.", "At a charge of −1, it has 1 Ge at 2.36 Å and 3 Al at 2.40 Å, where P had 1 Ge at 2.37 Å and 3 Al at 2.39 Å.", "These energies put the crystal 63 meV per atom above its competing phases of other formulas, so it is taken as level with them, which narrows the chemical potentials' range or fixes them.", "With the Fermi level less than 0.38 eV below the conduction-band bottom its energy is below zero, so it would form until it had pushed the Fermi level back. No growth is in equilibrium with so unstable a crystal. Its own atoms' chemical potentials are on average 0.06 eV higher than those that are used, and one element's may be many times that, which would shift the formation energies, but not the levels.", "The remaining notes are on the crystal's structure and ground state.", "At its size, the gap in r²SCAN is typically 20 to 40% too narrow, by our tests, and can be under half the real one."]}, "run_times": {"this_property": ["Our DFT code, r²SCAN single point (6 atoms, 72 k-points): 6 s on 4 vCPUs (AMD EPYC).", "Our DFT code, HSE06 single point (6 atoms, 144 k-points): 27 s on 16 vCPUs (AMD EPYC).", "Our DFT code, r²SCAN single point with band energies (6 atoms, 144 k-points, bands at 4 k-points): 5 s on 4 vCPUs (AMD EPYC).", "Our DFT code, r²SCAN DFPT Γ-point phonons, permittivity and Born charges with their ground state (6 atoms, 243 k-points, 1,125-point k-mesh for the density and further k-points of its own for the field's response): 39 s on 16 vCPUs (AMD EPYC).", "pydefect, finite-size charge corrections, 8 runs: 2 s each on 4 vCPUs (Intel Xeon), summing to 16 s.", "Its runs, timed or not, include those on the perfect crystal, and any on an element, but not those behind its hull of competing phases."]}}